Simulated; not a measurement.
{"formula": "Sc2Co3Rh", "space_group": "P6_3/mmc", "property": "orbital make-up of the electronic states", "method": {"name": "r²SCAN, with Löwdin's projections of the states", "program": "our DFT code", "known_error": "In our tests on 61 crystals, our DFT code and VASP agreed within 0.05 eV on a centre and 1 point on a share nine times in ten, but another choice of orbitals often changes a share by 10 to 60% of itself, and typically moves a centre by 0.1 eV, or by 0.3 for an early metal's d and 0.7 for a metal's p."}, "notes": ["Our DFT code projects the states on free atoms' orbitals, made orthogonal by Löwdin's method, and our own script averages over energy, so counts and shares are approximate.", "A shell's centre is the mean energy of the middle 80% of its filled states, over all its element's atoms, and its marks are the means around their 10% and 90% points. Its count includes its share of the bonds, so a formally empty shell has one too.", "Energies are from the Fermi level, and states are counted down to −12 eV, or −17 for Sc 3d. A shell may have gaps between its marks, so its centre is a mean and needn't be a level. Weight in a distant band can pull a mark far out, and the centre too.", "Densities of states are of both spins, and are converged to about 5%, except beside narrow peaks and in dips. Those at the Fermi level are averaged over about 0.1 eV, so beside a steep edge they take in its tail.", "The rest of the states lies in shells that aren't named, such as most elements' outer s, or in no orbital, as between the atoms. Most metals' empty p shells aren't projected on, so their neighbours' counts and shares take in part of that weight.", "The d shell of Sc is wide enough to take in part of the neighbours' states, so its weight in the filled states and at the Fermi level can be too high.", "The remaining notes are on the crystal's structure and ground state.", "r²SCAN puts the magnetic metals Cr, Fe and Co too low in energy beside many of their compounds, so one that has been made can seem unstable, most of all where that element is among its competing phases.", "r²SCAN can give a metal moments that are too large, or that the real one lacks, and can choose the wrong order."], "structure": {"cell": {"a": 4.81, "c": 8.597}, "sites": [["Sc", "4f", "1/3", "2/3", 0.0723], ["Co", "6h", 0.8293, 0.6586, 0.25], ["Rh", "2a", 0, 0, 0]], "relaxed_in": "r²SCAN", "starting_structure": "a calculated one from the Alexandria database"}, "values": {"filled_shells": {"Sc 3d": {"electrons_per_atom": 1.9, "centre_eV": -2.25, "lower_mark_eV": -4.4, "upper_mark_eV": -0.5}, "Co 3d": {"electrons_per_atom": 7.8, "centre_eV": -2.46, "lower_mark_eV": -4.2, "upper_mark_eV": -0.8}, "Rh 4d": {"electrons_per_atom": 8.4, "centre_eV": -2.97, "lower_mark_eV": -4.4, "upper_mark_eV": -1.0}}, "states_at_the_fermi_level_per_eV_per_atom": 0.49, "mean_states_per_eV_per_atom_in_ranges_from_the_fermi_level": {"−1.5 to 0 eV": 1.0, "−0.3 to 0 eV": 0.7, "0 to 0.3 eV": 0.64, "0 to 1.5 eV": 0.97}, "shares_at_the_fermi_level_percent": {"Co 3d": 50, "Sc 3d": 21, "Rh 4d": 12, "the rest": 17}, "states_at_the_fermi_level_per_eV_per_atom_of_its_element": {"Sc 3d": 0.31, "Co 3d": 0.49, "Rh 4d": 0.36}}, "ground_state": {"method": "r²SCAN", "program": "our DFT code", "energy_above_hull_meV_per_atom": 61, "magnetic_order": "antiferromagnetic"}, "notes_on_the_results": {"notes": ["Within 1.5 eV of the Fermi level the density of states, per eV and atom and averaged over about 0.1 eV, is highest (1.56) at the upper end of that range. Within 1.5 eV of the Fermi level it is lowest (0.45) at +0.05 eV."]}, "run_times": {"this_property": ["Our DFT code, r²SCAN single point with density of states (12 atoms, 324 k-points, 2,048-point k-mesh for the density of states, spin-polarised): 64 s on 16 vCPUs (AMD EPYC)."]}}